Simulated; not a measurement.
{"reaction": "GeMe4 + H2O → GeMe3(OH) + CH4", "what": "Exchange of Me in tetramethylgermane with H2O, in the gas", "ligands": {"Me": "methyl", "OH": "hydroxo"}, "about": "Each species is calculated as one uncharged molecule in vacuum, in its lowest form found, whatever its form in a real solid, liquid or vapour. Molecules are chosen to fill series, and some have never been made.", "series": ["Exchange of Me in MMe4 with H2O, in the gas", "Exchange of X in GeX4 with H2O, in the gas", "Exchange of Me in GeMe4 with a co-reactant, in the gas"], "method": {"program": "The DFT code, in Gaussian basis sets, with all electrons and scalar relativity (X2C).", "structures": "Shapes, conformers and spins were searched with the learned potential OrbMol-v2. The lowest few of each spin were then relaxed in PBE0-D3(BJ), which also gave the harmonic vibrations. That used x2c-TZVPPall on C and H, and the energies' basis on other atoms.", "energies": "Single points on those structures, each with a search for lower electronic states, in x2c-TZVPPall (quadruple zeta from K on) with added diffuse functions, and with no counterpoise correction. Open shells are unrestricted, and so is a singlet where that lowers it. Each species has the spin that is lowest in ωB97M-V, which is the main method. ωB97M(2) is a double hybrid.", "CCSD(T)": "On restricted Hartree–Fock orbitals, in x2c-TZVPPall, plus MP2's change on going to x2c-QZVPPall with added diffuse functions. Hf to Hg instead have cc-pwCVTZ-PP and cc-pwCVQZ-PP, with core potentials. The valence is correlated, with any shells just under it, and the rest is frozen. It isn't extrapolated to a complete basis.", "thermal_terms": "An ideal gas at 1 bar, of rigid rotors with PBE0-D3(BJ)'s unscaled harmonic vibrations. The entropy of modes under about 100 cm⁻¹ is damped by Grimme's formula. Only one conformer counts, so entropies and free energies of floppy molecules are rough. All the methods share these terms, and the spin–orbit shift.", "charges_and_bond_orders": "Intrinsic charges and spin populations come from the DFT code's own form of intrinsic atomic orbitals, and bond orders are Wiberg–Mayer indices in similar orbitals.", "spin_orbit_coupling": "Only degenerate radicals' first-order lowering is counted, from their PBE0 orbitals, or for a free atom from the DFT code's built-in PBE atom."}, "check_against_measurements": "This reaction counts as unchecked, as the check had too few cases like it. On 30 measured exchange enthalpies (nearly all the mean, per ligand, of replacing all of a centre's halides, methyls or hydrides with HF or water), ωB97M-V is off by a mean of 5 kJ/mol (11%), and passes the marks that were set beforehand.", "check_of_the_search": "Of 139 random reactions that were searched again, with 2.5 times the effort and other random starts, 0 of 263 species and 2 of 32 saddles came out over 4 kJ/mol lower. The largest fall in a barrier was 41 kJ/mol (13%). The reaction enthalpies moved by a mean of 0.1 kJ/mol (0.04%). That leaves out 1 whose repeat hadn't ended.", "products_less_reactants": {"enthalpy_at_298_K_kJ_per_mol": {"ωB97M-V": -53.0, "PBE0-D3(BJ)": -48.5, "r²SCAN-D4": -58.2, "ωB97M(2)": -54.6, "CCSD(T)": -51.2}, "agreement": "The 5 values agree on its sign. They span 10 kJ/mol, or 18% of ωB97M-V's.", "its_parts_kJ_per_mol": {"ωB97M-V electronic energy": -53.0, "spin–orbit shift": 0.0, "PBE0-D3(BJ) zero-point energy": 0.7, "heating to 298 K": -0.7}, "PBE0-D3(BJ)_entropy_at_298_K_J_per_mol_K": 13, "ωB97M-V_Gibbs_energy_at_1_bar_kJ_per_mol": {"298 K": -57, "500 K": -59, "700 K": -61}, "D3(BJ)_dispersion's_part_of_PBE0's_value_kJ_per_mol": 3.4}, "barrier": {"path": "One step, in the reactant's spin, in which one molecule of the co-reactant binds to the centre, and passes a hydrogen to the leaving ligand's donor atom. No other mechanism was searched, and one may be faster. Any complex of the two reactants isn't calculated here. Where a Lewis acid meets a base such as NH3 or H2O, the barrier from their complex can be higher by 100 kJ/mol or more.", "search": "It's the lowest found in 16 tries with the learned potential OrbMol-v2, refined in PBE0-D3(BJ). Only the potential's own saddle, which lies close by, was followed downhill to both sides.", "check_against_measurements": "This kind of step is unchecked, as the check had no such case. A check on 9 measured activation energies (of β-hydride elimination from alkyls of B, Al and Ga, and of the decay of SiH4, Si2H6 and GeH4) missed its marks, as only 5 gave a saddle in PBE0. With ωB97M-V added for such saddles, 9 of the same cases give one, and ωB97M-V is off by a mean of 10 kJ/mol (6.3%), and most on Si2H6, whose saddle lies under its products. Its changes between like molecules are 83% off, and too few are clear for a verdict.", "from_the_separate_reactants_to_the_saddle_without_tunnelling": {"enthalpy_at_298_K_kJ_per_mol": {"ωB97M-V": 204.5, "PBE0-D3(BJ)": 196.8, "r²SCAN-D4": 185.7, "ωB97M(2)": 211.3, "CCSD(T)": 215.8}, "agreement": "The 5 values agree on its sign. They span 30 kJ/mol, or 15% of ωB97M-V's.", "its_parts_kJ_per_mol": {"ωB97M-V electronic energy": 214.7, "spin–orbit shift": 0.0, "PBE0-D3(BJ) zero-point energy": -4.9, "heating to 298 K": -5.3}, "PBE0-D3(BJ)_entropy_at_298_K_J_per_mol_K": -132, "ωB97M-V_Gibbs_energy_at_1_bar_kJ_per_mol": {"298 K": 244, "500 K": 271, "700 K": 298}, "D3(BJ)_dispersion's_part_of_PBE0's_value_kJ_per_mol": -8.3}, "saddle_in_PBE0-D3(BJ)": {"imaginary_wavenumber_cm⁻¹": 1266, "breaking": [{"bond": "O–H", "length_Å": 1.166, "order": 0.43}, {"bond": "Ge–C", "length_Å": 2.436, "order": 0.34}], "forming": [{"bond": "C–H", "length_Å": 1.435, "order": 0.37}, {"bond": "Ge–O", "length_Å": 2.113, "order": 0.37}], "moving_hydrogen's_intrinsic_charge_e": 0.32, "centre's_intrinsic_charge_e": 1.16, "atoms_Å": "Ge 0.000 0.000 0.000; C -0.840 -0.876 1.544; H -1.708 -1.460 1.234; H -1.187 -0.112 2.244; H -0.133 -1.535 2.046; C -1.335 1.364 -0.463; H -1.583 1.904 0.454; H -0.966 2.064 -1.210; H -2.245 0.894 -0.839; C 1.723 0.759 0.450; H 1.628 1.337 1.372; H 2.079 1.414 -0.342; H 2.444 -0.042 0.607; C 0.263 -0.143 -2.417; H -0.762 -0.036 -2.771; H 0.811 -0.741 -3.157; H 0.741 0.837 -2.408; O 0.707 -1.903 -0.586; H 0.514 -1.236 -1.523; H 0.055 -2.604 -0.506"}}, "rates": {"method": "Transition-state theory for this one path, with no tunnelling or recrossing, for a free precursor molecule in 100 Pa of the co-reactant. It's capped where the step or its reverse would outrun the collisions of hard spheres 5 Å across. Where the two bind by over about 90 kJ/mol, most of the precursor can be held as their complex, and reacts more slowly than this. It's the forward rate alone, in the high-pressure limit, so a small molecule at a reactor's pressure can be far slower, and a surface far faster. The rates aren't checked against measurements, and an error of 10 kJ/mol changes one 8-fold at 300 °C. The methods share their entropies, whose error can be tenfold too, and isn't in the spread.", "200 °C": {"log10_of_the_rate_per_s": {"ωB97M-V": -19.5, "PBE0-D3(BJ)": -18.7, "r²SCAN-D4": -17.5, "ωB97M(2)": -20.3, "CCSD(T)": -20.8}, "spread_across_methods_in_powers_of_ten": 3.3, "in_ωB97M-V": {"set_by": "the saddle", "ΔH_kJ_per_mol": 205, "log10_of_the_prefactor_of_exp(−ΔH/RT)_per_s": 3.1}}, "300 °C": {"log10_of_the_rate_per_s": {"ωB97M-V": -15.5, "PBE0-D3(BJ)": -14.8, "r²SCAN-D4": -13.8, "ωB97M(2)": -16.1, "CCSD(T)": -16.5}, "spread_across_methods_in_powers_of_ten": 2.7, "in_ωB97M-V": {"set_by": "the saddle", "ΔH_kJ_per_mol": 206, "log10_of_the_prefactor_of_exp(−ΔH/RT)_per_s": 3.2}}, "400 °C": {"log10_of_the_rate_per_s": {"ωB97M-V": -12.7, "PBE0-D3(BJ)": -12.1, "r²SCAN-D4": -11.2, "ωB97M(2)": -13.2, "CCSD(T)": -13.6}, "spread_across_methods_in_powers_of_ten": 2.3, "in_ωB97M-V": {"set_by": "the saddle", "ΔH_kJ_per_mol": 207, "log10_of_the_prefactor_of_exp(−ΔH/RT)_per_s": 3.4}}}, "species": [{"species": "GeMe4", "name": "tetramethylgermane", "formula": "C4H12Ge", "spin": "singlet", "starts_relaxed": {"by the learned potential": 16, "by DFT, until clearly higher": 1}, "in_PBE0-D3(BJ)": {"bonds_to_the_centre": [{"ligand": "Me", "count": 4, "distances_Å": {"Ge–C": 1.952}, "bond_order": 0.91, "relaxed_force_constant_N_per_m": 257, "ligand's_intrinsic_charge_e": -0.26}], "angles_degrees": {"C–Ge–C": [109]}, "centre's_charge_e": {"intrinsic": 1.03, "Bader": 1.61}, "dipole_moment_D": 0.0, "highest_filled_level_eV": -8.04, "orbital_gap_eV": 7.77, "zero_point_energy_kJ_per_mol": 383.7, "entropy_at_298_K_J_per_mol_K": 376, "strongest_harmonic_infrared_bands_[cm⁻¹,km/mol]": [[607, 85], [839, 205], [1258, 52], [3053, 42], [3143, 88]], "atoms_Å": "Ge 0.000 0.000 0.000; C -0.846 -1.378 1.094; H -1.859 -1.577 0.743; H -0.900 -1.059 2.136; H -0.277 -2.307 1.048; C -1.043 1.646 0.105; H -1.100 1.998 1.136; H -0.585 2.429 -0.500; H -2.059 1.482 -0.258; C 1.809 0.332 0.656; H 1.784 0.671 1.692; H 2.300 1.100 0.055; H 2.408 -0.578 0.606; C 0.081 -0.601 -1.855; H -0.921 -0.793 -2.240; H 0.662 -1.522 -1.935; H 0.551 0.157 -2.483"}}, {"species": "H2O", "name": "water", "formula": "H2O", "smiles": "O", "spin": "singlet"}, {"species": "GeMe3(OH)", "name": "hydroxytrimethylgermane", "formula": "C3H10GeO", "spin": "singlet", "starts_relaxed": {"by the learned potential": 24, "by DFT, until clearly higher": 2}, "in_PBE0-D3(BJ)": {"bonds_to_the_centre": [{"ligand": "Me", "count": 1, "distances_Å": {"Ge–C": 1.935}, "bond_order": 0.91, "relaxed_force_constant_N_per_m": 272, "ligand's_intrinsic_charge_e": -0.24}, {"ligand": "Me", "count": 2, "distances_Å": {"Ge–C": 1.946}, "bond_order": 0.88, "relaxed_force_constant_N_per_m": 259, "ligand's_intrinsic_charge_e": -0.26}, {"ligand": "OH", "count": 1, "distances_Å": {"Ge–O": 1.794}, "bond_order": 0.78, "relaxed_force_constant_N_per_m": 353, "ligand's_intrinsic_charge_e": -0.46}], "angles_degrees": {"C–Ge–C": [111, 113], "C–Ge–O": [103, 109]}, "centre's_charge_e": {"intrinsic": 1.23, "Bader": 1.83}, "dipole_moment_D": 1.8, "highest_filled_level_eV": -7.71, "orbital_gap_eV": 7.34, "zero_point_energy_kJ_per_mol": 323.6, "entropy_at_298_K_J_per_mol_K": 391, "strongest_harmonic_infrared_bands_[cm⁻¹,km/mol]": [[146, 49], [673, 97], [752, 46], [840, 117], [915, 95]], "atoms_Å": "Ge 0.000 0.000 0.000; C 0.265 0.052 1.916; H -0.623 -0.327 2.423; H 1.116 -0.571 2.190; H 0.453 1.073 2.252; C 1.582 0.554 -0.989; H 1.819 1.598 -0.776; H 1.417 0.453 -2.063; H 2.435 -0.063 -0.708; C -1.564 1.010 -0.565; H -2.453 0.641 -0.053; H -1.439 2.069 -0.331; H -1.716 0.913 -1.641; O -0.295 -1.741 -0.317; H -0.448 -1.933 -1.242"}}, {"species": "CH4", "name": "methane", "formula": "CH4", "smiles": "C", "spin": "singlet"}], "run_times": ["search over shapes, conformers and spins, with the learned potential OrbMol-v2, 4 runs (3 to 17 atoms): 13 to 58 s each on 4 vCPUs (AMD EPYC).", "PBE0-D3(BJ) relaxations and vibrations, in the DFT code (17 atoms): 48 s on 8 vCPUs (AMD EPYC).", "single points in four functionals, with PBE0's charges and bond orders, in the DFT code, 2 runs (17 to 20 atoms): 53 to 78 s each on 8 vCPUs (AMD EPYC).", "PBE0-D3(BJ) relaxations and vibrations, in the DFT code, 3 runs (3 to 15 atoms): 7 to 129 s each on 4 vCPUs (AMD EPYC).", "single points in four functionals, with PBE0's charges and bond orders, in the DFT code, 3 runs (3 to 15 atoms): 13 to 105 s each on 4 vCPUs (AMD EPYC).", "CCSD(T) in a triple-zeta basis, and MP2 in a quadruple-zeta one, in the DFT code, 3 runs (15 to 20 atoms): 53 to 323 s each on 16 vCPUs (AMD EPYC).", "CCSD(T) in a triple-zeta basis, and MP2 in a quadruple-zeta one, in the DFT code, 2 runs (3 to 5 atoms): 3 to 5 s each on 4 vCPUs (AMD EPYC).", "search for the saddle point, with the learned potential OrbMol-v2 (20 atoms): 332 s on 4 vCPUs (AMD EPYC).", "PBE0-D3(BJ) saddle search and vibrations, in the DFT code (20 atoms): 109 s on 8 vCPUs (AMD EPYC)."]}